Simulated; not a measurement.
{"formula": "C13H14Cl2CoN2", "space_group": "P2_1/m", "property": "band gap", "method": {"name": "HSE06, without phonons or spin–orbit coupling", "program": "dft", "known_error": "In our tests on 44 magnetic insulators of 3d metals, HSE06 missed the measured gap, mostly an edge of absorption, by 0.7 eV on average, and was usually too wide."}, "notes": ["Excitations within a partly filled d shell can absorb light far below this gap.", "Coordinates of k are in the reciprocal axes of the conventional cell.", "The remaining notes are on the crystal's structure and ground state.", "r²SCAN+rVV10 can choose the wrong magnetic order, or give one to a crystal that really has none."], "caution": "The crystal's structure or ground state is in some doubt; see the notes after the results.", "structure": {"cell": {"a": 5.021, "b": 12.782, "c": 10.266, "beta": 92.75}, "sites": [["N", "4f", 0.2558, 0.1187, 0.239], ["H", "2e", 0.0253, 0.25, 0.8379], ["H", "2e", 0.888, 0.25, 0.6767], ["H", "4f", 0.0279, 0.1475, 0.0698], ["H", "4f", 0.1821, 0.5807, 0.4476], ["H", "4f", 0.2706, 0.0043, 0.9049], ["H", "4f", 0.2903, 0.155, 0.6038], ["H", "4f", 0.4168, 0.1487, 0.7678], ["H", "4f", 0.4607, 0.0778, 0.4095], ["Co", "2e", 0.4689, 0.25, 0.2192], ["C", "2e", 0.076, 0.25, 0.7354], ["C", "4f", 0.056, 0.0954, 0.1525], ["C", "4f", 0.0695, 0.0556, 0.7253], ["C", "4f", 0.1099, 0.5101, 0.8327], ["C", "4f", 0.1415, 0.5312, 0.3631], ["C", "4f", 0.2342, 0.1512, 0.7056], ["C", "4f", 0.2967, 0.0557, 0.3427], ["Cl", "2e", 0.5558, 0.25, 0.0077], ["Cl", "2e", 0.763, 0.25, 0.3909]], "relaxed_in": "r²SCAN+rVV10", "starting_structure": "a measured one from the Crystallography Open Database"}, "values": {"band_gap_eV": 4.05, "gap_type": "indirect, but nearly direct", "valence_top_at": "zone-boundary point k = (0.5, 0, −0.5)", "conduction_bottom_at": "zone-boundary point k = (0, 0, 0.5)", "least_direct_gap_eV": 4.06, "least_direct_gap_at": "Γ"}, "ground_state": {"method": "r²SCAN+rVV10", "program": "dft", "energy_above_hull_meV_per_atom": 167, "band_gap_eV": 1.97, "magnetic_order": "antiferromagnetic", "kind_of_order_is_decided_in_this_method": false}, "notes_on_the_results": {"notes": ["The remaining notes are on the crystal's structure and ground state.", "Its volume ends 7% smaller than in the measured structure from which it began. The calculation leaves out thermal and zero-point expansion.", "The magnetic order is undecided, since the lowest states are too close to rank with confidence."]}, "run_times": {"this_property": ["HSE06 single point with band energies (64 atoms, 12 k-points, bands at 4 k-points, spin-polarised): 91 s on 32 vCPUs (AMD EPYC)."]}}